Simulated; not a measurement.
{"formula": "Ir", "space_group": "Fm-3m", "property": "the elastic constants, and the bulk, shear and Young's moduli, in a hybrid", "method": {"name": "small strains in a hybrid, starting from the crystal as relaxed in HSEsol", "program": "dft", "run_in": "HSEsol", "as_run": ["The DFT code strained the relaxed crystal in HSEsol. Its stresses are corrected for a coarse k-mesh by runs of r²SCAN. r²SCAN has next to no gap there, so that correction is rough."], "in_general": "The crystal is strained slightly along each independent direction, in the hybrid that relaxed it and its own magnetic order. Each cell's atoms are relaxed on a coarse k-mesh, and r²SCAN's change of stress on a fine one corrects for that, except in a magnetic or correlated insulator, or where a strain nearly closes r²SCAN's gap. The moduli are Hill's means at 0 K. The DFT code relaxes the crystal and each strained cell's atoms, and gives the stresses. Our own scripts combine them and fit the constants."}, "caution": "Some of these results are doubtful; see the notes after them.", "values": {"bulk_modulus_in_GPa": 424, "shear_modulus_in_GPa": 277, "Young's_modulus_in_GPa": 683}, "structure": {"cell": {"a": 3.802}, "sites": [["Ir", "4a", 0, 0, 0]], "relaxed_in": "HSEsol", "starting_structure": "a measured one from the Crystallography Open Database"}, "notes_on_the_results": {"notes": ["The DFT code strained the relaxed crystal in HSEsol. Its stresses are corrected for a coarse k-mesh by runs of r²SCAN. r²SCAN has next to no gap there, so that correction is rough.", "Elastic constants in GPa (atoms relaxed under strains of about 2%): C₁₁ = 717, C₁₂ = 278, C₄₄ = 324.", "A polycrystal, by Hill's mean: bulk modulus 424 GPa, shear modulus 277 GPa, Young's modulus 683 GPa, Poisson's ratio 0.23.", "With 4,913 k-points on the coarse mesh in place of 3,375, the bulk and shear moduli are 424 and 272 GPa, and single strains' stiffnesses move by up to 3%.", "Held at the hybrid's lattice and not its own, and with its atoms relaxed, r²SCAN gives a bulk modulus of 446 GPa and a shear modulus of 268 GPa."], "on_the_method": {"caveats": ["With 4,913 k-points on the coarse mesh in place of 3,375, the bulk and shear moduli are 424 and 272 GPa, and single strains' stiffnesses move by up to 3%."]}}, "run_times": {"this_calculation": ["r²SCAN relaxation in a fixed cell for the elastic constants (1 atom, 30×30×30 k-mesh, 1 step): 4 s on 4 vCPUs (AMD EPYC).", "r²SCAN relaxation in a fixed cell for the elastic constants, 2 runs (1 atom, 30×30×30 k-mesh, 1 step): 8 s each on 16 vCPUs (AMD EPYC).", "HSEsol relaxation in a fixed cell for the elastic constants, 2 runs (1 atom, 15×15×15 k-mesh, 1 step): 58 to 65 s each on 16 vCPUs (AMD EPYC).", "r²SCAN single point for the elastic constants, 6 runs (1 atom): from 2 s (15×15×15 k-mesh) to 10 s (30×30×30 k-mesh) on 4 vCPUs (AMD EPYC), summing to 30 s.", "HSEsol single point for the elastic constants, 2 runs (1 atom, 17×17×17 k-mesh): 60 to 61 s each on 16 vCPUs (AMD EPYC).", "Together these used 72 vCPU-minutes."]}}